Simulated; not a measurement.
{"formula": "ZnFeF5", "space_group": "P2_1/c", "property": "effective masses", "method": {"name": "r²SCAN+U without spin–orbit coupling or phonons, as the bare bands' conductivity masses, averaged over each edge's carriers at 300 K", "program": "The DFT code and BoltzTraP2 26.3.1"}, "notes": ["A carrier's mass is the harmonic mean over directions.", "The distance to the next band is the least at one k-point, among the states within 0.1 eV of the edge.", "The moments are held in their order, which a real crystal may have lost at 300 K. Another order, even of nearly the same energy, can halve or double a heavy mass.", "Values are capped at 50 mₑ. A heavier mass is only rough, and the interpolation's noise can make it far too light.", "These masses can depend strongly on the U, and with the same U two codes differed by a quarter in one of our tests. Real carriers in such a crystal may hop as small polarons, which are left out.", "The remaining notes are on the crystal's structure and ground state.", "In our tests on five chlorides and bromides, the gap in r²SCAN with a U was up to 1.5 eV too narrow. We have tested no fluoride, whose gap may be several eV too narrow.", "r²SCAN+U can choose the wrong magnetic order, or give one to a crystal that really has none."], "caution": "Some of these results are doubtful; see the notes after them.", "structure": {"cell": {"a": 5.102, "b": 9.712, "c": 7.465, "beta": 108.78}, "sites": [["Zn", "4e", -0.0092, -0.0063, 0.2763], ["Fe", "4e", 0.407, 0.2394, 0.1246], ["F", "4e", 0.1018, 0.1152, 0.1019], ["F", "4e", 0.1537, 0.108, 0.5177], ["F", "4e", 0.2763, 0.6439, 0.8333], ["F", "4e", 0.3603, 0.5874, 0.2794], ["F", "4e", 0.3619, 0.1931, 0.8618]], "relaxed_in": "r²SCAN+U (U = 2.5 eV on Fe)", "starting_structure": "a calculated one from the Alexandria database"}, "values": {"electron_mass_mₑ": "over 50", "electron_masses_by_direction_mₑ": {"at 8° from c": "over 50", "across that direction": "over 50"}, "electron_density_of_states_mass_mₑ": 47, "effective_density_of_conduction_states_at_300_K_per_cm3": 8e+21, "distance_to_the_next_conduction_band_of_its_spin_eV": 0.0, "hole_mass_mₑ": 5.2, "hole_masses_by_direction_mₑ": {"at 20° from the normal to the bc plane": 3.6, "along b": 3.6, "at 8° from [10−1]": 41}, "hole_density_of_states_mass_mₑ": 5.4, "effective_density_of_valence_states_at_300_K_per_cm3": 3.1e+20, "distance_to_the_next_valence_band_of_its_spin_eV": 0.02}, "ground_state": {"method": "r²SCAN+U", "program": "dft", "energy_above_hull_meV_per_atom": 54, "magnetic_order": "antiferromagnetic"}, "notes_on_the_results": {"notes": ["Electrons: 310 mₑ at 8° from c and 1100 across that direction, with a harmonic mean of 600. Their density-of-states mass, with all bands and valleys, is 46.6 mₑ. At the edge's own wavevector, the next band of its spin lies 0.01 eV higher. Among the states within 0.1 eV of the edge, that vertical distance falls to zero.", "The magnetic cell is twice as large as the crystal's primitive cell. That folds the bands, so the next band can be the same one, brought from another wavevector."], "on_the_method": {"known_error": "We have no test on magnets or on bands as narrow as its electrons' and holes', whose masses depend strongly on the functional and the U, and whose real carriers often hop as small polarons."}}, "run_times": {"this_property": ["r²SCAN+U single point with band energies, 13 runs (56 atoms, 60 k-points, spin-polarised): from 32 s (bands at 1 k-point) to 3.9 min (bands at 104 k-points) on 16 vCPUs (AMD EPYC), summing to 32 min.", "BoltzTraP2, band interpolation and Boltzmann transport (56 atoms, 34 bands, 416 irreducible k-points): 15 s on 4 vCPUs (Intel Xeon).", "Together these used 8.6 vCPU-hours."]}}